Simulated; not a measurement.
{"formula": "NiPdTe", "space_group": "Pnma", "property": "surface energy and work function", "of": {"face": "(1 0 0)", "termination": "Te, with Ni at 0.42 Å beneath it as cut"}, "method": {"name": "r²SCAN on a slab", "program": "dft", "known_error": "In our r²SCAN tests, work functions were 0.2 eV too low on average and up to 0.7 (37 faces of 16 crystals), and five elements' mean surface energies within 21% of measurement; compounds' are untested."}, "notes": ["The slab has no spin, so any moment that Ni would take up at the face is left out.", "The surface stress is rough: in our test on one face of a metal, it went from 0.8 to 1.9 N/m with the mesh and the thickness.", "The cut breaks 16.8 Pd–Te (2.93 Å), 8.4 Ni–Pd (2.78 Å) and 8.4 Ni–Te (2.54 Å) bonds per nm², for the two new faces together.", "The slab is bare and stoichiometric. A learned potential (PET-OMat) chose its cut and starting positions, from which r²SCAN relaxed it. A reconstruction may have been missed, and no other thickness was tried.", "The values leave out spin–orbit coupling."], "structure": {"cell": {"a": 8.371, "b": 3.802, "c": 6.269}, "sites": [["Ni", "4c", 0.1058, 0.25, 0.011], ["Pd", "4c", 0.4145, 0.25, 0.8464], ["Te", "4c", 0.3441, 0.25, 0.2619]], "relaxed_in": "r²SCAN", "starting_structure": "a calculated one from the Materials Project", "slab": {"atoms": 24, "thickness_A": 16.7, "surface_cell": {"a": 3.8, "b": 6.27, "gamma": 90.0}}}, "values": {"surface_energy_J_per_m2": 0.81, "work_function_eV": 4.63, "tensile_surface_stress_averaged_over_directions_N_per_m": 1.4, "outer_atoms_move_out_from_slab_middle_A": {"Te": 0.02}}, "ground_state": {"method": "r²SCAN", "program": "dft", "energy_above_hull_meV_per_atom": 28, "magnetic_order": "none"}, "run_times": {"this_property": ["The learned potential PET-OMat, first guess at the structure, which DFT may not use (12 atoms): 7 s on 4 vCPUs (Intel Xeon).", "The learned potential PET-OMat, screening and relaxations of candidate slabs, 3 runs (at most 112 atoms): from 41 s (1 face) to 5.1 min (13 faces) on 16 vCPUs (AMD EPYC), summing to 6.8 min.", "r²SCAN relaxation in a fixed cell, 2 runs (cell with vacuum): 75 s (24 atoms, 60 k-points, 4 steps) and 2.8 min (36 atoms, 24 k-points, 10 steps) on 16 vCPUs (AMD EPYC).", "r²SCAN single point, 2 runs (cell with vacuum): 60 s (24 atoms, 135 k-points) and 4.4 min (36 atoms, 54 k-points) on 16 vCPUs (AMD EPYC).", "r²SCAN single point, 2 runs (12 atoms): 3 s (1,080 k-points) and 4 s (1,026 k-points) on one H100 GPU.", "r²SCAN relaxation in a fixed cell (24 atoms, 50 k-points, cell with vacuum, 5 steps): 49 s on 16 vCPUs (AMD EPYC).", "r²SCAN single point, 2 runs: 22 s (12 atoms, 1,155 k-points) and 42 s (24 atoms, 105 k-points, cell with vacuum) on 16 vCPUs (AMD EPYC).", "Together these used 4.8 vCPU-hours and 7 s of an H100.", "These runs were for 3 cuts of its faces together."]}}